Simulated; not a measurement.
{"formula": "PdSe2", "space_group": "R-3m", "property": "relaxed structure and formation energy", "method": {"name": "r²SCAN+rVV10", "program": "dft", "known_error": "On layered crystals in our tests, it missed measured formation enthalpies by 0.08 eV per atom and volumes by 1.9% on average. Its competing phases and elements may have used any of our builds. Put on one zero, their energies agreed within 0.13 meV per atom in nine of ten, but about one magnetic run in fifty ended in another state."}, "notes": ["The hull is built from a list of measured and predicted phases of these elements, in the same method. Most of those were relaxed by a learned potential and then loosely by DFT, which in a few left the potential's cell as it was.", "In our tests the cohesive energies of 22 transition metals missed by 0.4 eV per atom on average, and a compound carries its elements' errors in proportion.", "The states at the Fermi level are averaged over about 0.1 eV.", "The formation energy is relative to fcc Pd (ferromagnetic in r²SCAN+rVV10, unlike the real metal; the moments lower that metal by about 10 meV per Pd atom) and trigonal Se."], "structure": {"cell": {"a": 3.679, "c": 16.852}, "sites": [["Pd", "3a", 0, 0, 0], ["Se", "6c", 0, 0, 0.2544]], "relaxed_in": "r²SCAN+rVV10", "before_relaxation": {"source": "a calculated one from the Open Quantum Materials Database", "space_group": "C2/m", "cell": {"a": 6.341, "b": 3.61, "c": 6.09, "beta": 106.34}, "sites": [["Pd", "2a", 0, 0, 0], ["Se", "4i", 0.2681, 0, 0.764]]}}, "values": {"formation_energy_eV_per_atom": -0.285, "energy_above_hull_meV_per_atom": 38, "cohesive_energy_eV_per_atom": 3.57, "band_gap_eV": 0.0, "states_at_fermi_level_per_eV_per_atom": 0.21, "unenhanced_sommerfeld_coefficient_mJ_per_K2_per_mol_of_atoms": 0.51, "density_g_per_cm3": 6.67, "volume_Å3_per_atom": 21.95, "magnetic_order": "none", "dimensions_of_bonding": 2, "is_polar": false, "nearest_neighbours_Å": {"Pd–Se": 2.51}, "neighbours": {"Pd": "6 Se at 2.51 Å [PdSe₆ octahedron, angles 86 to 94°]", "Se": "3 Pd at 2.51 Å"}, "shortest_distances_of_other_pairs_Å": {"Pd–Pd": 3.68}, "lowest_mixture_of_other_formulas": [{"formula": "Pd3Se8", "space_group": "R-3", "share_of_atoms": 0.733, "formation_energy_eV_per_atom": -0.245, "structure_is_from": "Alexandria"}, {"formula": "PdSe", "space_group": "P4_2/m", "share_of_atoms": 0.267, "formation_energy_eV_per_atom": -0.378, "structure_is_from": "the Materials Project"}], "energy_above_that_mixture_meV_per_atom": -5}, "measured": ["Measured on PdSe2 (Pbca): band gap 0.4 eV (thermal gap).", "Measured on PdSe2 (Pbca): band gap 0.4 eV (powder, resistivity).", "Measured on PdSe2 (layered pentagonal, Pbca): band gap 0.5 eV (optical transmission and reflection).", "Measured on PdSe2 (distorted pyrite-type orthorhombic, Pbca): density 6.77 g/cm³.", "Measured on PdSe2 (Pbca): volume 21.20 Å³/atom (diffraction)."], "notes_on_the_results": {"notes": ["DFT reaches this structure both by itself and after a learned potential has taken the relaxation's first steps. No distortion of lower symmetry was looked for, except any that an order of spins or orbitals brings, so the crystal may be unstable against one.", "The crystal's relaxation began in space group C2/m with 3 atoms in the primitive cell, and ended within 0.03 Å of the higher symmetry of space group R-3m.", "Through its 6 Se, Pd shares edges with 6 Pd.", "The strongest bonds, judged by their lengths, form layers, and the shortest contact between those is Se–Se at 3.64 Å.", "The crystal lies 38 meV per atom above another structure of this formula, one built by analogy with a form of PtSe₂, in space group P-3m1. That structure has a formation energy of −0.323 eV per atom and 20.1 Å³ per atom, and is listed with 3 atoms in its primitive cell. On its own mesh of k-points, that structure's gap is zero in r²SCAN+rVV10.", "Another structure of this formula, a measured one (COD 1539273) in space group Pbca, lies 29 meV per atom below the crystal.", "No lower state came from starting with parallel spins.", "It has no gap, as the valence and conduction bands overlap, by at least 0.40 eV."]}, "run_times": {"relaxation_and_ground_state": ["The learned potential PET-MAD, first guess at the structure, which DFT may not use (3 atoms): 10 s on 4 vCPUs (AMD EPYC).", "r²SCAN+rVV10 single point, 5 runs (3 atoms): from 4 s (120 k-points, spin-polarised) to 5 s (500 k-points, spin-polarised, light settings) on 4 vCPUs (AMD EPYC), summing to 21 s.", "r²SCAN+rVV10 relaxation, 3 runs (3 atoms): from 10 s (600 k-points, 6 steps) to 28 s (3,240 k-points, 6 steps) on 16 vCPUs (Intel Xeon), summing to 55 s.", "r²SCAN+rVV10 relaxation, 2 runs (3 atoms, 240 k-points): 5 s (4 steps) and 8 s (8 steps) on 4 vCPUs (AMD EPYC).", "r²SCAN+rVV10 single point with band energies, 2 runs (3 atoms, 726 k-points): 5 s (bands at 866 k-points) and 17 s (bands at 3,075 k-points) on 16 vCPUs (Intel Xeon).", "r²SCAN+rVV10 single point with band energies, 2 runs (3 atoms, 726 k-points): 4 s (bands at 28 k-points) and 4 s (bands at 15 k-points) on 4 vCPUs (AMD EPYC).", "Together these used 24 vCPU-minutes."]}}